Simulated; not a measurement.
{"formula": "InSbS", "space_group": "C2/m", "property": "doping limits", "method": {"name": "r²SCAN+rVV10 supercells of the charged native defects, at one k-point, corrected for their size, and set against HSE06's band edges", "program": "VASP 6.6.1, with our DFT code for the band edges and the permittivity, and pydefect 0.10.1 for the correction", "known_error": "Where two crystals' limits differed by 0.75 eV or more, the one with the lower value had reached the higher measured carrier density in 26 of 26 p-type pairs, mostly against three oxides, and 36 of 47 n-type ones, and in wide gaps the limits can be too hopeful by 0.7 eV or more."}, "notes": ["A limit is the Fermi level at which the first of these native defects costs nothing, and says nothing of whether a dopant dissolves or is shallow.", "The remaining notes are on the crystal's structure and ground state.", "Without spin–orbit coupling, a narrow gap in r²SCAN+rVV10 of a compound of Sb, Te, Hg or Tl can be too wide as well as too narrow."], "caution": "The crystal's structure or ground state is in some doubt; see the notes after the results.", "structure": {"cell": {"a": 12.235, "b": 3.984, "c": 7.87, "beta": 112.81}, "sites": [["In", "4i", 0.176, 0, 0.1063], ["Sb", "4i", 0.1584, 0, 0.448], ["S", "4i", 0.3891, 0, 0.1122]], "relaxed_in": "r²SCAN+rVV10", "starting_structure": "a calculated one from the Alexandria database"}, "values": {"host_band_gap_eV": 1.41, "p_type_limit_above_valence_band_eV": 0.02, "n_type_limit_below_conduction_band_eV": 0.15, "growth_for_these_limits": "the only one that competing phases leave"}, "ground_state": {"method": "r²SCAN+rVV10", "program": "our DFT code", "energy_above_hull_meV_per_atom": 57, "magnetic_order": "none"}, "notes_on_the_results": {"notes": ["The limits are from vacancies of In, Sb and S; interstitial In, Sb and S; the antisites In on Sb, In on S, Sb on In, Sb on S, S on In and S on Sb. Net charges are in brackets, with any spin. The elements' usual charges are no guide here, so each is taken with its electrons paired at growing charges of both signs, up to one that is too great for it, and beyond 4 only as far as its ions' full charges lead. Unpaired electrons are tried where one of those states has a level for them. A listed state needn't be the defect's stable one anywhere in the gap, and at a high charge may include carriers that the host traps beside it. A defect that rebuilds its bonds in a way that wasn't calculated may cost less, which would make a limit too hopeful. The supercell has 48 atoms, and its images lie 11.2 Å apart. There, at one mean-value k-point, away from Γ, VASP relaxed 154 defect structures with PBEsol, and then, with r²SCAN+rVV10, each defect's best at each charge that it held. A relaxation stops, often at its first step in the second functional, once it is predicted to gain under 4 meV more in the first or 8 meV in the second, and that gain is counted. One that runs out of steps may have up to 50 meV left. The size correction (after Kumagai and Oba) uses a static permittivity of 7.8 to 12.8 by axis.", "Aligned by the mean electrostatic potential, HSE06's valence-band top lies 0.14 eV below r²SCAN+rVV10's, and its conduction-band bottom 0.17 eV above r²SCAN+rVV10's, whose gap is 1.09 eV with the supercell's settings. These values leave out spin–orbit coupling, which narrows the ground state's gap by 0.06 eV. The chemical potentials are bounded by the crystal's competing phases, calculated in our DFT code with r²SCAN+rVV10 at 0 K. Any lower form of its own formula is ignored. These energies put the crystal 42 meV per atom above its competing phases of other formulas, so it is taken as level with them, which narrows the chemical potentials' range or fixes them.", "p-type limit: 0.02 eV, counted from the valence-band top into the gap. With the Fermi level there, interstitial In (2+, spin 1/2) costs nothing. By HSE06's edges that is too near the edge to tell whether p-type doping is hindered. This is with chemical potentials, counted from the elements at 0 K, of −0.40 eV for In, 0.00 eV for Sb and −1.02 eV for S, in equilibrium with elemental Sb, solid In₂S₃ from the Materials Project and solid InSb from the Materials Project.", "In that growth, with the Fermi level at the valence-band top, the formation energies, in the order in which the donors would pin it, are −0.04 eV for interstitial In (2+, spin 1/2), −0.02 eV for interstitial In (3+), 0.07 eV for interstitial In (+), 0.50 eV for interstitial Sb (3+), 0.80 eV for interstitial Sb (2+, spin 1/2), 1.71 eV for In on S (3+), 0.59 eV for S on Sb (+), 1.22 eV for In on Sb (2+), 1.56 eV for Sb on In (2+), 1.62 eV for In on S (2+, spin 1/2), 1.70 eV for the S vacancy (2+), 1.82 eV for interstitial S (2+), 4.81 eV for interstitial S (4+), 1.33 eV for Sb on In (+, spin 1/2), 1.39 eV for Sb on S (+), 1.41 eV for interstitial Sb (+), 1.57 eV for In on Sb (+, spin 1/2), 1.67 eV for the S vacancy (+, spin 1/2), 1.73 eV for In on S (+), 1.73 eV for interstitial S (+, spin 1/2), 1.79 eV for the Sb vacancy (+), 3.03 eV for the In vacancy (+) and 3.70 eV for S on In (+). Where a defect costs more at a greater charge, by these energies it never takes that charge with the Fermi level in the gap. For a lower form of interstitial S (4+) there is only a rough estimate from PBEsol, by which it would pin the Fermi level later. Interstitial In (2+, spin 1/2) has 2 S at 2.86 Å and 4 Sb at 3.07 Å.", "n-type limit: 0.15 eV, counted from the conduction-band bottom into the gap. With the Fermi level there, Sb on S (−) costs nothing. By HSE06's edges that is too near the edge to tell whether n-type doping is hindered. This is in the same growth.", "In that growth, with the Fermi level at the conduction-band bottom, the formation energies, in the order in which the acceptors would pin it, are −0.15 eV for Sb on S (−), 0.25 eV for the Sb vacancy (3−), 0.29 eV for Sb on S (2−, spin 1/2), 0.59 eV for Sb on S (3−), 0.60 eV for S on In (3−), 0.72 eV for the In vacancy (2−, spin 1/2), 1.10 eV for the In vacancy (3−), 0.81 eV for Sb on In (2−), 1.63 eV for Sb on In (4−), 1.73 eV for the S vacancy (4−), 1.74 eV for In on Sb (4−), 0.87 eV for In on Sb (2−), 1.49 eV for the S vacancy (3−, spin 1/2), 1.02 eV for the S vacancy (2−), 1.55 eV for S on Sb (3−), 1.05 eV for the Sb vacancy (2−, spin 1/2), 1.62 eV for In on S (3−), 0.67 eV for the In vacancy (−), 1.41 eV for S on In (2−, spin 1/2), 2.24 eV for interstitial Sb (3−), 0.75 eV for the Sb vacancy (−), 1.55 eV for In on S (2−, spin 1/2), 1.57 eV for interstitial S (2−), 1.85 eV for interstitial Sb (2−, spin 1/2), 0.98 eV for In on Sb (−, spin 1/2), 1.09 eV for S on Sb (−), 1.13 eV for interstitial In (−), 1.14 eV for Sb on In (−, spin 1/2), 1.28 eV for the S vacancy (−, spin 1/2), 1.58 eV for interstitial Sb (−), 1.74 eV for In on S (−) and 1.92 eV for S on In (−). Where a defect costs more at a greater charge, by these energies it never takes that charge with the Fermi level in the gap. For interstitial In (3−), interstitial S (4−), interstitial S (−), Sb on In (6−) and S on In (5−) there is only a rough estimate from PBEsol, by which each would pin the Fermi level later. Sb on S (−) has 3 In at 2.82 to 2.86 Å, where S had 3 In at 2.55 to 2.59 Å, and lies 0.5 Å off the site.", "The In vacancy (3+), the Sb vacancy (3+), the Sb vacancy (2+), the S vacancy (4+), the S vacancy (3+), interstitial S (3+), In on Sb (4+), In on Sb (3+), In on S (5+), In on S (4+), Sb on In (4+), Sb on In (3+), Sb on S (3+), S on In (3+), S on In (2+), S on Sb (3+) and S on Sb (2+) are left out, since each doesn't hold that charge here, and takes electrons from the valence band or from distant atoms. In on Sb (3−), Sb on In (3−) and S on Sb (2−) are left out, since each doesn't hold that charge here, and gives electrons to the conduction band or to distant atoms. Whether a defect holds a charge was tested only in PBEsol or r²SCAN, so a state that is left out might be held with the Fermi level between r²SCAN's band edge and HSE06's. Both limits lie beyond r²SCAN's own band edges, so such a state could pin the Fermi level sooner. A hole or an electron in a wide orbital that is made of a band's own states is taken to move with that band's edge from r²SCAN to HSE06. The formation energies above include that change, which is 0.29 eV for the In vacancy (+), 0.14 eV for the S vacancy (+, spin 1/2), 0.86 eV for interstitial S (4+) and 0.29 eV for Sb on S (+).", "The remaining notes are on the crystal's structure and ground state.", "The crystal lies 57 meV per atom above another structure of this formula, one from our own calculations in space group Pnma."]}, "run_times": {"this_property": ["Our DFT code, r²SCAN single point, 2 runs (6 atoms): 3 s (60 k-points) and 10 s (240 k-points) on 4 vCPUs.", "Our DFT code, r²SCAN single point with band energies (6 atoms, 60 k-points, bands at 114 k-points): 4 s on 16 vCPUs (AMD EPYC).", "Our DFT code, r²SCAN single point with band energies, 4 runs (6 atoms): from 3 s (60 k-points, bands at 11 k-points) to 12 s (108 k-points, bands at 4 k-points) on 4 vCPUs, summing to 24 s.", "Our DFT code, HSE06 single point with band energies (6 atoms, 108 k-points, bands at 5 k-points): 82 s on 16 vCPUs (AMD EPYC).", "Our DFT code, r²SCAN DFPT Γ-point phonons, permittivity and Born charges with their ground state (6 atoms, 108 k-points, further k-points of its own for the field's response): 32 s on 16 vCPUs (AMD EPYC).", "pydefect, finite-size charge corrections, 212 runs: 2 to 5 s each on 4 vCPUs, summing to 8.9 min.", "Its runs, timed or not, include those on the perfect crystal, and any on an element, but not those behind its hull of competing phases."]}}